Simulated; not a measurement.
{"material": "TaAl₃ on GaN(000-1)", "family": "contacts to nitride semiconductors", "design": {"semiconductor": "GaN", "face": "(000-1)", "contact": "TaAl3"}, "name": "TaAl₃ on GaN(000-1)", "semiconductor": "GaN", "semiconductor_face": "(000-1)", "contact": "TaAl3", "contact_structure": "relaxed from COD 4312726", "contact_space_group": "I4/mmm", "spin": "none, so any magnetic order is left out", "terminating_element": null, "segregated_element": null, "method": "Periodic cells of alternating semiconductor and contact, each with two interfaces and its own orientation of the contact, which takes the strain. The learned potential PET-MAD chose each cell's endings and arrangement. Our DFT code then relaxed all but the semiconductor's middle in r²SCAN (PAW, 480 eV). A barrier joins r²SCAN's Fermi level to the bulk's HSE06 band edges through the electrostatic potential in that middle, with spin–orbit coupling in the valence edge. It is the named face's, and the interface energy is the mean of that face's and the opposite one's. The interface energy is against the bulk semiconductor and the strained contact, whose strain energy is the learned potential's, at the chemical potentials given, which are in the middle of any range that is left free, and against the pure element for any added atoms. That with no reservoir has each cell at the potentials that favour it least, of those that the two crystals allow. A relaxation has settled once its forces are under 0.12 eV/Å and the next step promises under 0.03 eV, or once they are under 0.35 eV/Å and two steps have gained under 0.03 eV.", "check_against_measurements": {"summary": "This method failed its comparison with measurements on such contacts. Against published electron barriers of 13 contacts on GaN and AlN, it was 1.16 eV off (root mean square), though studies of n-type and p-type layers differ by more than that among themselves. Within one study, the difference between two contacts was 1.00 eV off, which is worse than the 0.42 eV of predicting none. AlGaN₂, BN, most compounds and interface energies are unchecked. That comparison came before the search was made to favour stoichiometric faces, and a rerun of most of its cases was still worse than predicting none. The calculated gaps of GaN and AlN are 3.15 and 5.61 eV, against a measured 3.43 (Liu et al., MRS Proceedings) and 6.02 (Physical Review B 82, 075208, 2010). So these values are this method's, and aren't known to be a real contact's.", "properties": {}}, "notes": ["on this polar face the barrier is rough, as the potential's slope in the semiconductor's middle is followed in a straight line to the face", "every interface is clean and at 0 K; the search lets the outer 3 to 4 Å of each crystal mix, which for a reactive metal can take up most or all of the contact, as that may be only 11 Å thick", "the search is short and can miss the lowest arrangement, and the barriers have no image lowering or band bending", "the k-mesh is shifted to leave out the zone's centre, so states at a band's very edge aren't sampled; a negative barrier means that the Fermi level lies in the band, and its size is rough", "VASP supplied the band edges' small steps from the k-mesh to the true extrema, and the spin–orbit shift", "in choosing the cells, any more or less N than a stoichiometric face has was priced at whichever end of the semiconductor's range of chemical potentials favours it least", "the search could add or remove outer atoms, so the element that meets the contact needn't be the one that usually ends this face"], "caution": "Some of these results are doubtful; see the notes after them.", "electron_barrier_eV": 1.41, "hole_barrier_eV": 1.74, "hse06_band_gap_eV": 3.15, "interface_energy_J_per_m2": -0.25, "interface_energy_with_no_reservoir_J_per_m2": 0.64, "values_are": "means over the cells", "cells_without_a_result": 0, "barrier_standard_error_eV": 0.27, "barrier_standard_error_is": "from the 0.27 eV by which such a contact's cells usually scatter", "chemical_potentials_against_the_elements_eV": {"Ga": -0.65, "N": -0.65, "Ta": -0.74, "Al": -0.25}, "cells": [{"contact_face": "(001)", "contact_strains_percent": [1.8, -2.0], "area_angstrom2": 44.0, "formula": "Al31Ga39N45Ta9", "electron_barrier_eV": 1.41, "hole_barrier_eV": 1.74, "interface_energy_J_per_m2": -0.25, "rough_electron_barrier_at_the_opposite_face_eV": 0.42, "k_mesh": [6, 4, 1], "largest_force_eV_per_angstrom": 0.076, "relaxation_settled": true, "thickest_mixed_layer_angstrom": 0.6, "contact_atoms": 40, "contact_atoms_over_3.6_angstrom_from_the_semiconductors": 24, "structure_from_the_learned_potential": {"lattice_angstrom": [[4.783, 2.761, 0.0], [-6.377, 5.523, 0.0], [-2.044, 1.321, 36.132]], "species": ["Al", "Al", "Ta", "Al", "Ta", "Ta", "N", "Al", "Al", "Al", "Al", "N", "N", "Al", "N", "N", "N", "Ga", "Ga", "Ga", "Ga", "Ga", "N", "N", "N", "N", "Ga", "Ga", "Ga", "Ga", "Ga", "N", "N", "N", "N", "N", "Ga", "Ga", "Ga", "Ga", "Ga", "N", "N", "N", "N", "N", "Ga", "Ga", "Ga", "Ga", "Ga", "N", "N", "N", "N", "N", "Ga", "Ga", "Ga", "Ga", "Ga", "N", "N", "N", "N", "N", "Ga", "Ga", "Ga", "Ga", "Ga", "N", "N", "N", "N", "N", "Ga", "Ga", "Ga", "Ga", "Ga", "N", "N", "N", "N", "N", "Ga", "Ga", "Ga", "Al", "Ga", "N", "N", "N", "N", "N", "Al", "Al", "Al", "Al", "Al", "Al", "Al", "Ta", "Ta", "Ta", "Al", "Al", "Al", "Al", "Al", "Al", "Ta", "Ta", "Ta", "Al", "Al", "Al", "Al", "Al", "Al", "Al", "Al", "Al"], "cartesian_positions_angstrom": [[3.545, 2.684, -13.108], [-3.861, 4.465, -13.107], [2.143, 4.904, -13.134], [-0.272, 3.509, -12.864], [-1.514, 5.925, -13.006], [1.199, 1.227, -13.005], [1.594, 0.96, -10.221], [1.597, 2.863, -10.687], [-3.186, 5.513, -10.673], [0.099, 5.467, -10.687], [-1.611, 2.751, -10.582], [-1.554, 6.418, -10.222], [3.204, 3.659, -10.015], [-0.004, 0.002, -10.67], [-0.009, 3.674, -10.009], [-3.196, 3.703, -10.012], [0.021, -0.017, -7.507], [3.186, 3.671, -8.059], [-0.006, 3.675, -8.056], [-3.194, 3.682, -8.059], [-1.575, 6.424, -8.118], [1.591, 0.94, -8.117], [1.591, 2.75, -7.458], [-3.189, 5.545, -7.506], [-1.602, 2.753, -7.445], [-0.007, 5.52, -7.456], [-3.187, 5.531, -5.512], [-1.594, 2.76, -5.486], [-0.002, 5.524, -5.49], [0.008, -0.006, -5.511], [1.596, 2.755, -5.49], [-4.783, 6.436, -4.886], [-3.19, 3.689, -4.886], [-1.596, 6.443, -4.885], [3.196, 3.674, -4.886], [0.003, 3.681, -4.878], [-4.783, 6.443, -2.917], [-3.188, 3.682, -2.917], [-1.594, 6.443, -2.917], [3.188, 3.682, -2.917], [0.0, 3.682, -2.917], [-3.188, 5.522, -2.277], [-1.594, 2.761, -2.277], [0.0, 5.522, -2.277], [0.0, 0.0, -2.277], [1.594, 2.761, -2.277], [-3.188, 5.522, -0.32], [-1.594, 2.761, -0.32], [0.0, 5.522, -0.32], [0.0, 0.0, -0.32], [1.594, 2.761, -0.32], [-4.783, 6.443, 0.32], [-3.188, 3.682, 0.32], [-1.594, 6.443, 0.32], [3.188, 3.682, 0.32], [0.0, 3.682, 0.32], [-4.783, 6.443, 2.277], [-3.188, 3.682, 2.277], [-1.594, 6.443, 2.277], [3.188, 3.682, 2.277], [0.0, 3.682, 2.277], [-3.188, 5.522, 2.917], [-1.594, 2.761, 2.917], [0.0, 5.522, 2.917], [0.0, 0.0, 2.917], [1.594, 2.761, 2.917], [-3.193, 5.529, 4.868], [-1.594, 2.764, 4.865], [0.0, 5.525, 4.866], [0.006, 0.006, 4.875], [1.595, 2.757, 4.87], [-4.779, 6.445, 5.53], [-3.188, 3.685, 5.505], [-1.596, 6.442, 5.501], [3.186, 3.686, 5.499], [-0.0, 3.685, 5.504], [-1.613, 6.439, 7.449], [3.177, 3.678, 7.447], [-3.181, 3.699, 7.452], [0.012, 3.689, 7.45], [-4.775, 6.443, 7.507], [-1.619, 8.274, 8.069], [0.001, 5.539, 8.086], [-1.585, 2.763, 8.087], [1.587, 2.784, 8.111], [-3.17, 5.506, 8.146], [-1.575, 2.76, 10.01], [-0.011, 5.571, 10.01], [0.032, 0.022, 10.016], [-3.226, 5.537, 10.063], [1.587, 2.708, 10.092], [-4.767, 6.404, 10.531], [-1.648, 6.432, 10.685], [-3.161, 3.703, 10.693], [3.188, 3.69, 10.704], [-0.011, 3.742, 10.711], [-3.058, 3.32, 12.529], [-0.28, 4.03, 12.541], [-1.683, 6.642, 12.55], [3.313, 3.562, 12.564], [0.546, 0.344, 14.392], [1.435, 3.879, 14.55], [-2.328, 4.867, 14.558], [0.1, 6.187, 14.6], [-0.995, 2.565, 14.605], [2.923, 1.719, 14.629], [0.966, 2.114, 16.689], [-1.698, 6.732, 16.698], [-2.815, 3.004, 16.697], [3.363, 3.492, 16.702], [-4.093, 5.346, 16.687], [-0.424, 4.386, 16.699], [-2.252, 4.869, 18.83], [1.476, 3.952, 18.838], [0.432, 0.282, 18.843], [-0.916, 2.57, 18.825], [2.822, 1.658, 18.833], [0.141, 6.249, 18.822], [-0.403, 4.403, 20.975], [3.364, 3.507, 20.985], [-4.082, 5.332, 20.993], [-2.764, 3.045, 20.99], [0.972, 2.125, 20.985], [-1.726, 6.699, 20.977]]}, "structure_relaxed_in_r2scan": {"lattice_angstrom": [[4.783, 2.761, 0.0], [-6.377, 5.523, 0.0], [-2.005, 1.349, 36.217]], "species": ["Al", "Al", "Ta", "Al", "Ta", "Ta", "N", "Al", "Al", "Al", "Al", "N", "N", "Al", "N", "N", "N", "Ga", "Ga", "Ga", "Ga", "Ga", "N", "N", "N", "N", "Ga", "Ga", "Ga", "Ga", "Ga", "N", "N", "N", "N", "N", "Ga", "Ga", "Ga", "Ga", "Ga", "N", "N", "N", "N", "N", "Ga", "Ga", "Ga", "Ga", "Ga", "N", "N", "N", "N", "N", "Ga", "Ga", "Ga", "Ga", "Ga", "N", "N", "N", "N", "N", "Ga", "Ga", "Ga", "Ga", "Ga", "N", "N", "N", "N", "N", "Ga", "Ga", "Ga", "Ga", "Ga", "N", "N", "N", "N", "N", "Ga", "Ga", "Ga", "Al", "Ga", "N", "N", "N", "N", "N", "Al", "Al", "Al", "Al", "Al", "Al", "Al", "Ta", "Ta", "Ta", "Al", "Al", "Al", "Al", "Al", "Al", "Ta", "Ta", "Ta", "Al", "Al", "Al", "Al", "Al", "Al", "Al", "Al", "Al"], "cartesian_positions_angstrom": [[3.514, 2.638, -13.174], [-3.912, 4.431, -13.168], [2.085, 4.851, -13.165], [-0.318, 3.469, -13.031], [-1.556, 5.867, -13.106], [1.15, 1.202, -13.092], [1.603, 0.966, -10.156], [1.607, 2.864, -10.682], [-3.184, 5.525, -10.67], [0.096, 5.481, -10.685], [-1.614, 2.754, -10.63], [-1.553, 6.427, -10.158], [3.216, 3.665, -10.013], [0.005, 0.005, -10.67], [-0.005, 3.679, -10.028], [-3.191, 3.715, -10.012], [0.022, -0.01, -7.488], [3.192, 3.676, -8.075], [-0.006, 3.679, -8.082], [-3.193, 3.689, -8.075], [-1.577, 6.432, -8.129], [1.594, 0.942, -8.127], [1.591, 2.759, -7.456], [-3.187, 5.548, -7.487], [-1.6, 2.759, -7.447], [-0.005, 5.522, -7.456], [-3.188, 5.533, -5.514], [-1.595, 2.761, -5.496], [-0.003, 5.524, -5.5], [0.009, -0.004, -5.514], [1.593, 2.759, -5.5], [-4.782, 6.442, -4.877], [-3.19, 3.689, -4.88], [-1.596, 6.445, -4.876], [3.194, 3.677, -4.88], [0.002, 3.683, -4.872], [-4.783, 6.443, -2.917], [-3.188, 3.682, -2.917], [-1.594, 6.443, -2.917], [3.188, 3.682, -2.917], [0.0, 3.682, -2.917], [-3.188, 5.522, -2.277], [-1.594, 2.761, -2.277], [0.0, 5.522, -2.277], [0.0, 0.0, -2.277], [1.594, 2.761, -2.277], [-3.188, 5.522, -0.32], [-1.594, 2.761, -0.32], [0.0, 5.522, -0.32], [0.0, 0.0, -0.32], [1.594, 2.761, -0.32], [-4.783, 6.443, 0.32], [-3.188, 3.682, 0.32], [-1.594, 6.443, 0.32], [3.188, 3.682, 0.32], [0.0, 3.682, 0.32], [-4.783, 6.443, 2.277], [-3.188, 3.682, 2.277], [-1.594, 6.443, 2.277], [3.188, 3.682, 2.277], [0.0, 3.682, 2.277], [-3.188, 5.522, 2.917], [-1.594, 2.761, 2.917], [0.0, 5.522, 2.917], [0.0, 0.0, 2.917], [1.594, 2.761, 2.917], [-3.192, 5.528, 4.872], [-1.594, 2.765, 4.87], [0.0, 5.526, 4.871], [0.005, 0.005, 4.88], [1.595, 2.758, 4.874], [-4.778, 6.445, 5.524], [-3.188, 3.686, 5.503], [-1.596, 6.442, 5.5], [3.186, 3.687, 5.497], [0.0, 3.686, 5.5], [-1.61, 6.44, 7.454], [3.179, 3.681, 7.45], [-3.18, 3.7, 7.455], [0.013, 3.689, 7.452], [-4.775, 6.445, 7.501], [-1.614, 8.278, 8.062], [0.005, 5.538, 8.08], [-1.584, 2.768, 8.082], [1.589, 2.782, 8.105], [-3.173, 5.512, 8.143], [-1.576, 2.766, 10.012], [-0.007, 5.565, 10.011], [0.035, 0.023, 10.016], [-3.23, 5.547, 10.067], [1.594, 2.699, 10.09], [-4.768, 6.402, 10.568], [-1.641, 6.429, 10.667], [-3.161, 3.714, 10.683], [3.188, 3.697, 10.685], [0.002, 3.736, 10.702], [-3.127, 3.369, 12.515], [-0.264, 3.943, 12.533], [-1.665, 6.622, 12.524], [3.301, 3.57, 12.537], [0.569, 0.342, 14.401], [1.427, 3.856, 14.576], [-2.347, 4.861, 14.563], [0.077, 6.133, 14.585], [-1.041, 2.551, 14.593], [2.979, 1.745, 14.552], [0.959, 2.104, 16.679], [-1.701, 6.724, 16.682], [-2.831, 2.985, 16.701], [3.359, 3.479, 16.692], [-4.092, 5.331, 16.678], [-0.442, 4.371, 16.706], [-2.255, 4.855, 18.84], [1.466, 3.934, 18.852], [0.432, 0.27, 18.849], [-0.923, 2.553, 18.82], [2.821, 1.648, 18.82], [0.136, 6.239, 18.822], [-0.407, 4.382, 20.973], [3.343, 3.489, 20.976], [-4.102, 5.32, 20.98], [-2.78, 3.023, 20.981], [0.954, 2.1, 20.982], [-1.736, 6.69, 20.981]]}}], "notes_on_the_results": {"notes": ["in cell 1 one or more of the contact's atoms have at least four N neighbours, as in their nitride, which the mixed layer's thickness can miss; the barrier is that of this reacted interface", "in cell 1 the two interfaces together hold much more N than the semiconductor's formula gives, as the search could add and remove atoms; a real contact with less N to draw on could have another barrier", "a negative interface energy may mean that the two crystals gain by reacting, or may come from where a free chemical potential was put in its range. The barrier is that of the arrangements found, and another search could give a different one", "the search could add or remove atoms at the chemical potentials given, as if from a reservoir, and the interface energy includes what that gained; had the two crystals been their only source, with pure elements left over, the same cells would give 0.64 J/m², or less if those elements reacted in turn"]}, "run_times": ["structure search with the learned potential PET-MAD (124 atoms): 350 s on 16 vCPUs (Intel Xeon).", "r²SCAN relaxation in our DFT code (124 atoms): 177 s on 16 vCPUs (AMD EPYC).", "r²SCAN single point in our DFT code (124 atoms): 791 s on 16 vCPUs (Intel Xeon)."]}